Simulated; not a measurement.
{"formula": "NH4FeMo2O8", "space_group": "Pnma", "property": "magnetic ground state among collinear orders", "method": {"name": "r²SCAN+U (U = 2.5 eV on Fe and 2.7 eV on Mo)", "program": "dft", "known_error": "On oxides and halides with a U in our tests, it told rightly whether a magnet has a net moment or is an antiferromagnet in 158 of 184, missed measured ordered moments by 0.3 μB on average, and gave an order to 10 of 11 that really have none. Its competing phases and elements may have used any of our builds. Put on one zero, their energies agreed within 0.13 meV per atom in nine of ten, but about one magnetic run in fifty ended in another state."}, "notes": ["The moments are spins alone, and a site's is that within a sphere whose radius is about 0.4 of its atom's shortest bond.", "A label such as O2 counts that element's sites, in the structure's order.", "In our tests on oxides, the gap in r²SCAN with a U missed measured ones by 0.5 eV on average, and was about as often too wide as too narrow."], "caution": "Some of these results are doubtful; see the notes after them.", "structure": {"cell": {"a": 14.794, "b": 5.671, "c": 8.77}, "sites": [["N", "4c", 0.1178, 0.25, 0.0388], ["H", "4c", 0.0717, 0.25, 0.1263], ["H", "4c", 0.1815, 0.25, 0.085], ["H", "8d", 0.109, 0.1027, 0.9727], ["Fe", "4c", 0.3835, 0.25, 0.1893], ["Mo", "4c", 0.2203, 0.25, 0.4993], ["Mo", "4c", 0.4659, 0.25, 0.7924], ["O", "4c", 0.1354, 0.25, 0.3673], ["O", "4c", 0.3244, 0.25, 0.3926], ["O", "4c", 0.3648, 0.25, 0.6961], ["O", "4c", 0.4486, 0.25, 0.9913], ["O", "8d", 0.0306, 0.501, 0.7694], ["O", "8d", 0.204, 0.5111, 0.6103]], "relaxed_in": "r²SCAN+U (U = 2.5 eV on Fe and 2.7 eV on Mo)", "starting_structure": "a measured one from the Crystallography Open Database"}, "values": {"magnetic_order": "antiferromagnetic", "kind_of_order_is_decided_in_this_method": true, "net_moment_μB_per_formula_unit": 0.0, "site_moments_μB": {"Fe": [4.03, -4.03], "O2": [0.07, -0.07], "O4": [0.05, -0.05], "O5": [0.06, -0.06], "O6": [0.07, -0.07]}, "list_of_orders": [{"order": "the ground state's order (spins opposed in all of the Fe–Fe pairs at 5.56 Å, all at 6.55 Å and none at 7.47 Å)", "energy_meV_per_magnetic_atom": -2.9}, {"order": "spins opposed in half of the Fe–Fe pairs at 5.56 Å, half at 6.55 Å and all at 7.47 Å", "energy_meV_per_magnetic_atom": -2.3}, {"order": "spins opposed in half of the Fe–Fe pairs at 5.56 Å, half at 6.55 Å and half at 7.47 Å", "energy_meV_per_magnetic_atom": -2.3}, {"order": "spins opposed in half of the Fe–Fe pairs at 5.56 Å, half at 6.55 Å and none at 7.47 Å", "energy_meV_per_magnetic_atom": -2.3}, {"order": "parallel spins", "energy_meV_per_magnetic_atom": 0}]}, "ground_state": {"method": "r²SCAN+U", "program": "dft", "energy_above_hull_meV_per_atom": 44}, "notes_on_the_results": {"notes": ["By their coarse meshes of k-points, the list's energies can be several meV off.", "Spins are opposed in all of the Fe–Fe pairs at 5.56 Å and in none at 5.67 Å. The spins form alternating (100) layers, 3.5 to 4.0 Å apart.", "This is the lowest state found from 11 collinear starts. The list's distances and energies, per Fe, are from rougher runs with fewer k-points, on the structure relaxed from parallel spins. With the two compared states relaxed and with the full k-points, this state lies 2.9 meV per Fe below parallel spins. The list leaves out further states, from −2.0 up."]}}